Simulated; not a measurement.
{"formula": "Y4SiTe2S", "space_group": "P2/m", "property": "relaxed structure and formation energy", "method": {"name": "r²SCAN+rVV10", "program": "dft", "known_error": "On compounds with a large volume per atom in our tests, it missed measured formation enthalpies by 0.06 eV per atom and volumes by 1.7% on average. Its competing phases and elements may have used one too. Put on one zero, their energies agreed within 0.13 meV per atom in nine of ten, but about one magnetic run in fifty ended in another state."}, "notes": ["A learned potential took the relaxation's first steps, and DFT finished it. No distortion of lower symmetry was looked for, except any that an order of spins or orbitals brings, so the crystal may be unstable against one.", "The values with spin–orbit coupling rest on a further run, with no atom moved. All the others leave it out.", "The hull is built from a list of measured and predicted phases of these elements, in the same method. Most of those were relaxed by a learned potential and then loosely by DFT, which in a few left the potential's cell as it was.", "In our tests the cohesive energies of 22 transition metals missed by 0.4 eV per atom on average, and a compound carries its elements' errors in proportion.", "The states at the Fermi level are averaged over about 0.1 eV.", "A label such as Y1 counts that element's sites, in the structure's order.", "Our list of phases has no other structure of this formula, so none was compared."], "structure": {"cell": {"a": 7.143, "b": 4.143, "c": 7.417, "beta": 108.88}, "sites": [["Y", "2m", 0.2598, 0, 0.7876], ["Y", "2n", 0.236, 0.5, 0.2159], ["Si", "1a", 0, 0, 0], ["Te", "1f", 0, 0.5, 0.5], ["Te", "1g", 0.5, 0, 0.5], ["S", "1e", 0.5, 0.5, 0]], "relaxed_in": "r²SCAN+rVV10", "before_relaxation": {"source": "a calculated one from the Alexandria database", "space_group": "P2/m", "cell": {"a": 7.162, "b": 4.159, "c": 7.474, "beta": 108.89}, "sites": [["Y", "2m", 0.2598, 0, 0.7885], ["Y", "2n", 0.2361, 0.5, 0.215], ["Si", "1a", 0, 0, 0], ["Te", "1f", 0, 0.5, 0.5], ["Te", "1g", 0.5, 0, 0.5], ["S", "1e", 0.5, 0.5, 0]]}}, "values": {"formation_energy_eV_per_atom": -1.666, "energy_above_hull_meV_per_atom": 13, "cohesive_energy_eV_per_atom": 5.45, "band_gap_eV": 0.0, "states_at_fermi_level_per_eV_per_atom": 0.36, "unenhanced_sommerfeld_coefficient_mJ_per_K2_per_mol_of_atoms": 0.86, "density_g_per_cm3": 5.36, "volume_Å3_per_atom": 25.96, "magnetic_order": "none", "formation_energy_with_spin_orbit_eV_per_atom": -1.661, "band_gap_with_spin_orbit_eV": 0.0, "states_at_fermi_level_with_spin_orbit_per_eV_per_atom": 0.36, "dimensions_of_bonding": 3, "is_polar": false, "nearest_neighbours_Å": {"Y–Si": 2.8, "Y–S": 2.82, "Y–Te": 3.1}, "neighbours": {"Y1": "1 Si at 2.80 Å, 2 S at 2.82 Å and 3 Te (2 at 3.12 and 1 at 3.14 Å)", "Y2": "2 Si at 2.82 Å, 1 S at 2.84 Å and 3 Te (1 at 3.10 and 2 at 3.12 Å)", "Si": "6 Y (2 at 2.80 and 4 at 2.82 Å) [octahedron, angles 85 to 95°]", "Te1": "6 Y (2 at 3.10 and 4 at 3.12 Å)", "Te2": "6 Y (4 at 3.12 and 2 at 3.14 Å)", "S": "6 Y (4 at 2.82 and 2 at 2.84 Å)"}, "shortest_distances_of_other_pairs_Å": {"Y–Y": 3.83}, "lowest_mixture_of_other_formulas": [{"formula": "Y3SiTe2", "space_group": "Fddd", "share_of_atoms": 0.6, "formation_energy_eV_per_atom": -1.46, "structure_is_by_analogy": true}, {"formula": "Y4SiS3", "space_group": "I4/mmm", "share_of_atoms": 0.2, "formation_energy_eV_per_atom": -2.028, "structure_is_from": "the Materials Project"}, {"formula": "Y2TeS", "space_group": "P6_3/mmc", "share_of_atoms": 0.2, "formation_energy_eV_per_atom": -1.982, "structure_is_by_analogy": true}], "energy_above_that_mixture_meV_per_atom": 13}, "notes_on_the_results": {"notes": ["Through its 3 Te and 2 S, Y1 shares edges with 8 Y, and corners with 9 Y (Y–S/Te–Y 82 to 180°). Through its 3 Te and 1 S, Y2 shares edges with 5 Y, and corners with 10 Y (Y–S/Te–Y 82 to 180°). That count leaves out Si.", "The formation energy is relative to hcp Y (ferromagnetic in r²SCAN+rVV10, unlike the real metal; the moments lower that metal by about 40 meV per Y atom), diamond Si, trigonal Te and orthorhombic S₈.", "No lower state came from starting with parallel spins."]}, "run_times": {"relaxation_and_ground_state": ["The learned potential PET-MAD, first guess at the structure, which DFT may not use (8 atoms): 9 s on 4 vCPUs (Intel Xeon).", "r²SCAN+rVV10 single point, 2 runs (8 atoms): 10 s (144 k-points, light settings) and 19 s (50 k-points, spin-polarised) on 4 vCPUs (AMD EPYC).", "r²SCAN+rVV10 single point, 3 runs (8 atoms): from 8 s (420 k-points) to 12 s (144 k-points, spin-polarised, light settings) on 16 vCPUs (AMD EPYC), summing to 29 s.", "r²SCAN+rVV10 relaxation (8 atoms, 200 k-points, 5 steps): 15 s on 16 vCPUs (Intel Xeon).", "r²SCAN+rVV10 single point with band energies (8 atoms, 240 k-points, bands at 324 k-points): 13 s on 16 vCPUs (AMD EPYC).", "r²SCAN+rVV10 single point with density of states (8 atoms, 96 k-points, 768-point k-mesh for the density of states): 16 s on 16 vCPUs (AMD EPYC).", "r²SCAN+rVV10+SOC single point with density of states (8 atoms, 96 k-points, 768-point k-mesh for the density of states): 24 s on 16 vCPUs (AMD EPYC).", "Together these used 28 vCPU-minutes."]}}